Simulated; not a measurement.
{"formula": "YNiB4", "space_group": "I4/mmm", "property": "Raman spectrum", "method": {"name": "harmonic modes at Γ, from force constants by perturbation theory in r²SCAN", "program": "The DFT code, with our own scripts for the modes and their symmetries", "known_error": "In our tests on 8 metals, half of 23 measured Raman lines were met within 2.1%, but three were 13 to 15% off."}, "notes": ["Only a few kinds of bond are examined in naming a mode's motion, so it may also stretch others.", "The lines' areas aren't calculated.", "The k-points can move a metal's low modes far: in our tests a denser mesh raised one by half in one metal, and made a large imaginary one real in another."], "caution": "Some of these results are doubtful; see the notes after them.", "values": {"lines_allowed_by_symmetry": 24, "strongest_line_cm-1": null, "strongest_line_percent_of_area": null, "strongest_line_efficiency_1e-9_per_cm_per_sr": null, "total_efficiency_1e-9_per_cm_per_sr": null, "lines": [{"frequency_cm-1": 148, "symmetry": "Eg", "kinetic_energy_and_motion": "Y 97%"}, {"frequency_cm-1": 149, "symmetry": "B1g", "kinetic_energy_and_motion": "Y 80%, Ni 19%"}, {"frequency_cm-1": 164, "symmetry": "Eg", "kinetic_energy_and_motion": "Y 76%, Ni 23%"}, {"frequency_cm-1": 172, "symmetry": "A1g", "kinetic_energy_and_motion": "Y 99%"}, {"frequency_cm-1": 177, "symmetry": "B1g", "kinetic_energy_and_motion": "Ni 70%, Y 19%"}, {"frequency_cm-1": 206, "symmetry": "Eg", "kinetic_energy_and_motion": "Ni 73%, Y 27%"}, {"frequency_cm-1": 263, "symmetry": "B2g", "kinetic_energy_and_motion": "Ni 77%, B 23%"}, {"frequency_cm-1": 272, "symmetry": "A1g", "kinetic_energy_and_motion": "Ni 97%"}, {"frequency_cm-1": 404, "symmetry": "B1g", "kinetic_energy_and_motion": "B 89%"}, {"frequency_cm-1": 483, "symmetry": "Eg", "kinetic_energy_and_motion": "B 100%"}, {"frequency_cm-1": 490, "symmetry": "B2g", "kinetic_energy_and_motion": "B 81%, Ni 19%"}, {"frequency_cm-1": 557, "symmetry": "Eg", "kinetic_energy_and_motion": "B 100%"}, {"frequency_cm-1": 576, "symmetry": "B1g", "kinetic_energy_and_motion": "B 100%"}, {"frequency_cm-1": 576, "symmetry": "B2g", "kinetic_energy_and_motion": "B 97%"}, {"frequency_cm-1": 578, "symmetry": "A1g", "kinetic_energy_and_motion": "B 100%"}, {"frequency_cm-1": 608, "symmetry": "A1g", "kinetic_energy_and_motion": "B 98%"}, {"frequency_cm-1": 611, "symmetry": "Eg", "kinetic_energy_and_motion": "B 100%"}, {"frequency_cm-1": 653, "symmetry": "Eg", "kinetic_energy_and_motion": "B 100%; stretches B–B"}, {"frequency_cm-1": 783, "symmetry": "B2g", "kinetic_energy_and_motion": "B 100%; stretches B–B"}, {"frequency_cm-1": 922, "symmetry": "A1g", "kinetic_energy_and_motion": "B 100%; stretches B–B"}, {"frequency_cm-1": 978, "symmetry": "B1g", "kinetic_energy_and_motion": "B 100%; stretches B–B"}, {"frequency_cm-1": 978, "symmetry": "Eg", "kinetic_energy_and_motion": "B 100%; stretches B–B"}, {"frequency_cm-1": 1018, "symmetry": "B2g", "kinetic_energy_and_motion": "B 100%; stretches B–B"}, {"frequency_cm-1": 1134, "symmetry": "A1g", "kinetic_energy_and_motion": "B 100%; stretches B–B"}], "optical_modes_by_where_symmetry_allows_them": {"Raman": "6A1g + 5B1g + 5B2g + 8Eg", "infrared": "5A2u + 10Eu", "neither Raman nor infrared": "2A1u + 4A2g + 3B1u + 3B2u"}}, "structure": {"cell": {"a": 7.511, "c": 8.508}, "sites": [["Y", "4d", 0, 0.5, 0.25], ["Y", "4e", 0, 0, 0.2962], ["Ni", "8i", 0.2274, 0, 0], ["B", "16l", 0.2237, 0.3881, 0], ["B", "16m", 0.233, 0.233, 0.1524]], "relaxed_in": "r²SCAN", "starting_structure": "a calculated one from the Materials Project"}, "ground_state": {"method": "r²SCAN", "program": "dft", "energy_above_hull_meV_per_atom": 0, "magnetic_order": "none"}, "notes_on_the_results": {"notes": ["In r²SCAN the crystal has no gap, so any laser would be in resonance.", "A separate calculation of its harmonic spectrum, by frozen waves, found no imaginary mode at its own wavevectors."]}, "run_times": {"this_property": ["r²SCAN DFPT Γ-point phonons with their ground state (24 atoms, 384 k-points): 41 min on 16 vCPUs (AMD EPYC)."]}}